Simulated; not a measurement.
{"what": "the P 2p and C 1s XPS lines at a defect", "defect": "a dangling bond on Si, backed by three C", "passivant": "P in place of the Si", "place": "0.7 Å into the 4H-SiC from interface 1, the Si face, (0001), of 4H-SiC under SiO₂", "stack": "SiO₂ on the polar faces of 4H-SiC (model 3)", "model": "The clean cell has 280 atoms and is 11.1 × 11.1 Å in the plane. It repeats 15 Å of 4H-SiC and 12 Å of amorphous SiO₂, with no vacuum. In the plane the 4H-SiC has r²SCAN's lattice constant (a = 3.078 Å). The film is one small, fully bonded network of about 2.2 g/cm³, which stands in for the glass. Interface 1 has 11 Si–O bonds to the film, with one C adatom on a hollow between three Si (the H3 site). Interface 2 has six C–Si and three C–O bonds to the film. The cell is one of 48 networks that were annealed by switching bonds under a model of springs, with eight H atoms on chosen sorts of site. The learned potential PET-MAD relaxed the lowest, and r²SCAN chose among eight for a low energy, a clean gap, a small field in the channel and a usual density. The cell was aged until 47 anneals and pushes with PET-MAD proposed nothing that r²SCAN put 0.01 eV lower. r²SCAN then relaxed its atoms and its period. A real interface has many local structures, and this is only one.", "method": "XPS binding energies by ΔSCF in VASP 6.6.1, with plane waves to 420 eV and PAW potentials, in the screened hybrid HSE06, the meta-GGA r²SCAN and the GGA PBEsol, each self-consistent. A binding energy is the total energy with one core electron taken from one atom, less the ground state's, with the atoms held. The valence electrons relax about the hole. The hole is spherical and has no spin, and the other core electrons are frozen, so there are no multiplets, spin–orbit splittings, satellites or widths. The structures were relaxed beforehand in our DFT code's HSE06. The runs have the one k-point (¼, ¼, ¼). The electron leaves the cell, and the hole's periodic images are removed by this study's own solution of Komsa and Pasquarello's model, with the layers' calculated optical permittivities. That leaves a lone hole at its nearest interface, with the thick layer on each side going on for ever, and with any layer of under 8.5 Å between them as it is. No layer has free carriers. The defect has the lowest form that a search found near its site, from starts that were built by rule or proposed by learned potentials. It's named as it was built, and its bonds show what it became. Only a few of the added and near atoms have a hole. Most near ones were picked for a bond to an added atom or for the largest change of their potential in our DFT code, so they aren't typical. Each charge has the spin that a search for lower electronic states found in our DFT code, and keeps it with the hole. Of the charges that stayed at the defect, those given are up to three that HSE06 has lowest as the Fermi level crosses the gap of 4H-SiC, with the one at its top, and the neutral one of a bare O vacancy. None under −4 was tried, and those over +4 only for some impurities and added protons. The defect's own images are removed by that model too, with static permittivities, and its cell is lined up with the clean stack at the far atoms. The PAW files are C, H, O, P_GW and Si_GW. VASP's warning from BRMIX comes once, as a charged cell's run starts from neutral atoms' densities, and is harmless there. Where mixing didn't settle, a run went on by direct minimisation, and any error from FEXCP is that first try's.", "known_errors": "Against measurements, this study's HSE06 values (r²SCAN's at metals) were off on average by 0.32 eV (28.4%) in 55 shifts of atoms at interfaces or defects (with the right sign in 50 of the 51 of 0.3 eV or more), 0.33 eV (12.1%) in 16 shifts between layers (with the right sign in 16 of the 16 of 0.3 eV or more) and 0.42 eV (42% of a typical shift of 1 eV) in 38 lines counted from another element's or from a metal's Fermi level. Our marks are 25% with nine right signs in ten for each of the first two groups, and 0.5 eV for the third. By those, the first misses. Without GeO₂'s values, whose miss led us to change Ge's PAW file, the first group was 0.29 eV (26.6%) off, and the first misses. 49 more measured values have no calculated one. A measured peak's assignment to a bonding is itself often inferred, and some were measured on another shell, as Ga's and Ge's 3d. As a test of the frozen core, HSE06's shifts between gas molecules were set against all-electron ΔSCF in PySCF: P 2p was, on average over 2 shifts, 0.44 eV (8%) too large; C 1s was, on average over 6 shifts, 0.09 eV (2%) off, mostly too large. In r²SCAN, a cell of twice the area moved six shifts in three clean stacks by up to 0.04 eV (4% of a shift of 1 eV), and a 4 × 4 mesh of k-points by up to 0.01. A shift between two layers includes this model's interface dipole. Its error can only be judged from the band offsets, which have the functional's own error too. In our DFT code's HSE06 its barrier for holes from 4H-SiC into amorphous SiO₂, at its (0001) face, is 0.30 eV (11%) under the median of 4 laboratories' measurements, which span 1.1 eV. Over this study's defects the size checks average 0.02, 0.03 and 0.07 eV at charges 0, ±1 and ±2 (about 9, 3 and 6% of the initial-state changes), though far-reaching forms have none. At ±3 and ±4, where few have one, the correction for the defect's images averages 0.4 eV (25%). No higher charge has one, so those are the least sure. ", "notes": ["An unpaired electron splits the lines of the atoms that it lies on, and the values are of the mean.", "No value is given where it wasn't run, as r²SCAN's hole had drawn electrons into an empty level. That is so in HSE06 for P281 in charge +1.", "No value is given where the hole pulls an empty level under the filled ones, and draws electrons into it, which sudden photoemission need not do. That is so in r²SCAN and PBEsol for P281 in charge +1, C165 in charge +1 and C163 in charge +1."], "conventions": "A shift is positive where the binding energy is higher, and counts from a layer's mean line in the clean stack: C 1s from that of the 4H-SiC. A mean line is that of the layer's regular inner atoms, with their mean initial state and the mean screening of up to three of them. A shift's initial-state part is that of the core's Kohn–Sham level in the ground state, and its final-state part is the rest, which comes from how the hole is screened. Each binding energy is calculated as a difference from the same line in a gas, and put on an absolute scale by the measured P 2p₃/₂ at 136.87 eV in PH₃ (as given in Perry, J. Am. Chem. Soc., 97, 4899, 1975, on an old scale that is probably about 0.2 eV low) and C 1s at 290.91 eV in CH₄ (as given in Huang, J. Chem. Theory Comput., 20, 7990, 2024). A shift uses no measured value. The valence edge of 4H-SiC is its bulk's, at the layer's middle in the clean stack, in each functional's own bands, and a crystal's includes spin–orbit coupling. Its distance from this cell's last filled level is our DFT code's, with r²SCAN's for PBEsol. A measurement from the Fermi level is higher by that level's height over the edge. An IAO charge is an atom's charge in our DFT code's intrinsic atomic orbitals, in HSE06, without the hole. Atoms keep their numbers in the clean stack. A depth counts from the plane that divides two layers, which an interface's own atoms can lie on either side of. Interface 1 is the Si face, (0001), of 4H-SiC under SiO₂. Interface 2 is the C face, (000-1), of 4H-SiC under SiO₂. Added atoms follow the last. A change is an atom's binding energy with the defect, less its own in the clean stack. Places in Å count from the defect's centre, with z across the layers.", "mean_lines_of_the_clean_stack": [{"line": "C 1s", "layer": "4H-SiC", "inner_atoms": 60, "of_which_a_hole_counts_in_the_mean": 1, "shift_eV": "the zero", "C 1s binding energy from the valence edge of 4H-SiC, eV": {"HSE06": 281.51, "r²SCAN": 281.83, "PBEsol": 282.28}, "standard_deviation_of_their_initial_state_shifts_in_PBEsol_eV": 0.09, "slope_of_the_layer's_initial_state_shifts_along_z_in_PBEsol_eV_per_nm": -0.14, "part of the line that is screening by the other layers, in the continuum model, eV": 0.04}], "the_same_atoms_in_the_clean_stack": [{"atom": "C165", "place": "1.2 Å into the 4H-SiC from interface 1", "bonds_angstrom": {"Si180": 1.899, "Si179": 1.908, "Si172": 1.922, "Si150": 1.959}, "iao_charge": -1.04, "C 1s shift, eV": {"HSE06": 0.42, "r²SCAN": 0.41, "PBEsol": 0.38}, "parts_of_PBEsol's_shift_eV": {"initial_state": 0.33, "final_state": 0.05}}, {"atom": "C163", "place": "1.3 Å into the 4H-SiC from interface 1", "bonds_angstrom": {"Si177": 1.853, "Si179": 1.898, "Si148": 1.924, "Si176": 1.974}, "iao_charge": -1.02, "C 1s shift, eV": {"HSE06": 0.17, "r²SCAN": 0.16, "PBEsol": 0.14}, "parts_of_PBEsol's_shift_eV": {"initial_state": 0.14, "final_state": 0.0}}], "with_the_defect": [{"charge": "+1", "net_spin_moment_mu_B": 1, "hirshfeld_spins_in_dft's_HSE06": {"P281": 0.53}, "Fermi levels at which our DFT code's HSE06 has it lowest of the charges that stayed at the defect, in eV over the valence edge of 4H-SiC where that layer comes nearest, in a gap of 3.13 eV": [0.0, 0.69], "place": "0.8 Å into the 4H-SiC from interface 1", "new_bonds_angstrom": {"C153–P281": 1.8, "C163–P281": 1.81, "C165–P281": 1.83}, "atoms_with_a_hole": [{"atom": "P281", "which": "added", "place": "0.8 Å into the 4H-SiC from interface 1", "bonds_angstrom": {"C153": 1.803, "C163": 1.812, "C165": 1.827}, "bond_angles_degrees": [112, 112, 116], "iao_charge": 0.96}, {"atom": "C165", "which": "bonded to the added P", "place": "1.2 Å into the 4H-SiC from interface 1", "bonds_angstrom": {"P281": 1.827, "Si180": 1.938, "Si172": 1.97, "Si150": 2.015}, "iao_charge": -0.96, "C 1s shift, eV": {"HSE06": 1.77}, "change_eV": {"HSE06": 1.35}}, {"atom": "C163", "which": "bonded to the added P", "place": "1.3 Å into the 4H-SiC from interface 1", "bonds_angstrom": {"P281": 1.812, "Si177": 1.885, "Si148": 1.972, "Si176": 2.034}, "iao_charge": -0.94, "C 1s shift, eV": {"HSE06": 1.52}, "change_eV": {"HSE06": 1.34}}], "near_atoms_angstrom": {"P281": [0.0, 0.0, 0.0], "C153": [1.28, -1.16, -0.5], "C163": [-1.64, -0.56, -0.52], "C165": [0.43, 1.73, -0.4], "Si150": [0.43, 1.75, -2.42], "Si178": [0.78, -2.93, 0.02], "Si138": [1.29, -1.2, -2.46], "Si177": [-2.97, 0.69, -0.04], "Si148": [-1.69, -0.52, -2.49], "Si171": [3.04, -0.66, 0.18], "Si180": [-0.96, 2.98, 0.12], "Si172": [2.21, 2.31, 0.2], "Si176": [-2.18, -2.44, 0.01], "O271": [0.48, -2.79, 1.64], "O260": [-2.99, 0.55, 1.58], "C124": [1.72, 0.52, -3.02], "C135": [-1.27, 1.22, -3.06]}, "PBEsol's initial-state changes of the near atoms' lines, with no hole, eV": {"C153 1s": 1.39, "C163 1s": 1.4, "C165 1s": 1.42, "Si150 2p": 0.58, "Si178 2p": 0.61, "Si138 2p": 0.58, "Si177 2p": 0.61, "Si148 2p": 0.6, "Si171 2p": 0.59, "Si180 2p": 0.59, "Si172 2p": 0.61, "Si176 2p": 0.62, "O271 1s": 0.48, "O260 1s": 0.5, "C124 1s": 0.48, "C135 1s": 0.47}}, {"charge": "0", "net_spin_moment_mu_B": 0, "Fermi levels at which our DFT code's HSE06 has it lowest of the charges that stayed at the defect, in eV over the valence edge of 4H-SiC where that layer comes nearest, in a gap of 3.13 eV": [0.7, 3.13], "place": "0.5 Å into the 4H-SiC from interface 1", "new_bonds_angstrom": {"C153–P281": 1.89, "C163–P281": 1.9, "C165–P281": 1.92}, "atoms_with_a_hole": [{"atom": "P281", "which": "added", "place": "0.5 Å into the 4H-SiC from interface 1", "bonds_angstrom": {"C153": 1.89, "C163": 1.904, "C165": 1.916}, "bond_angles_degrees": [104, 105, 108], "iao_charge": 0.53, "P 2p₃/₂ binding energy from the valence edge of 4H-SiC, eV": {"HSE06": 128.59, "r²SCAN": 128.94, "PBEsol": 129.17}}, {"atom": "C165", "which": "bonded to the added P", "place": "1.2 Å into the 4H-SiC from interface 1", "bonds_angstrom": {"P281": 1.916, "Si180": 1.916, "Si172": 1.942, "Si150": 1.951}, "iao_charge": -0.95, "C 1s shift, eV": {"HSE06": 0.74, "r²SCAN": 0.72, "PBEsol": 0.67}, "parts_of_PBEsol's_shift_eV": {"initial_state": 0.75, "final_state": -0.08}, "change_eV": {"HSE06": 0.31, "r²SCAN": 0.31, "PBEsol": 0.29}, "parts_of_PBEsol's_change_eV": {"initial_state": 0.42, "final_state": -0.13}}, {"atom": "C163", "which": "bonded to the added P", "place": "1.3 Å into the 4H-SiC from interface 1", "bonds_angstrom": {"Si177": 1.866, "P281": 1.904, "Si148": 1.925, "Si176": 1.997}, "iao_charge": -0.93, "C 1s shift, eV": {"HSE06": 0.51, "r²SCAN": 0.49, "PBEsol": 0.45}, "parts_of_PBEsol's_shift_eV": {"initial_state": 0.58, "final_state": -0.13}, "change_eV": {"HSE06": 0.33, "r²SCAN": 0.33, "PBEsol": 0.31}, "parts_of_PBEsol's_change_eV": {"initial_state": 0.44, "final_state": -0.13}}], "near_atoms_angstrom": {"P281": [0.0, 0.0, 0.0], "C153": [1.29, -1.16, -0.76], "C163": [-1.64, -0.56, -0.79], "C165": [0.43, 1.74, -0.68], "Si178": [0.79, -2.9, -0.25], "Si177": [-2.96, 0.67, -0.3], "Si171": [3.02, -0.67, -0.1], "Si180": [-0.94, 2.97, -0.14], "Si172": [2.18, 2.31, -0.07], "Si150": [0.43, 1.75, -2.63], "O271": [0.49, -2.84, 1.38], "Si138": [1.29, -1.19, -2.68], "Si148": [-1.68, -0.52, -2.71], "Si176": [-2.17, -2.41, -0.26], "O260": [-3.0, 0.56, 1.32], "O264": [3.15, -0.47, 1.53], "O221": [-1.25, 2.99, 1.49]}, "PBEsol's initial-state changes of the near atoms' lines, with no hole, eV": {"C153 1s": 0.43, "C163 1s": 0.44, "C165 1s": 0.42, "Si178 2p": 0.04, "Si177 2p": 0.06, "Si171 2p": 0.05, "Si180 2p": 0.05, "Si172 2p": 0.07, "Si150 2p": -0.06, "O271 1s": 0.0, "Si138 2p": -0.05, "Si148 2p": -0.04, "Si176 2p": 0.06, "O260 1s": 0.01, "O264 1s": 0.0, "O221 1s": 0.01}}], "agreement_of_the_functionals_on_the_changes": {"margin": 0.1, "all methods": {"on_each_atom's_sign": {"agree": 2, "disagree": 0}, "on_each_pair's_order": {"agree": 0, "disagree": 0, "too_close_to_tell": 1}}, "r²SCAN against HSE06": {"on_each_atom's_sign": {"agree": 2, "disagree": 0}, "on_each_pair's_order": {"agree": 0, "disagree": 0, "too_close_to_tell": 1}, "mean_difference": 0.0, "mean_absolute_difference_as_percent_of_the_mean_size": 0.0, "mean_absolute_difference_in_changes_between_atoms_as_percent_of_their_mean_size": null}, "PBEsol against HSE06": {"on_each_atom's_sign": {"agree": 2, "disagree": 0}, "on_each_pair's_order": {"agree": 0, "disagree": 0, "too_close_to_tell": 1}, "mean_difference": -0.02, "mean_absolute_difference_as_percent_of_the_mean_size": 6.3, "mean_absolute_difference_in_changes_between_atoms_as_percent_of_their_mean_size": null}}, "median minutes for one hole on 32 CPUs, with each functional starting from the last one's orbitals": {"PBEsol": 3.1, "r²SCAN": 3.5, "HSE06": 16.4}, "run_times": ["single points of the ground state in VASP, in PBEsol, then r²SCAN, then HSE06, 3 runs (279 to 280 atoms): 1,972 to 5,863 s each on 32 vCPUs (AMD EPYC).", "single points with a core hole in VASP, in PBEsol, then r²SCAN, then HSE06, 8 runs (279 to 280 atoms): 1,012 to 6,557 s each on 32 vCPUs (AMD EPYC, Intel Xeon).", "single points with a core hole in VASP, in PBEsol, then r²SCAN (279 atoms): 526 s on 32 vCPUs (AMD EPYC)."]}